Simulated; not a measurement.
{"formula": "MgCd4S5", "space_group": "R3m", "property": "point defect", "of": {"defect": "F on S's site", "site": ["S", "3a", 0, 0, 0.3476]}, "method": {"name": "HSE06 supercell at one k-point, with the atoms held where r²SCAN+rVV10 left them after a search in PBEsol, and corrected for its size", "program": "VASP 6.6.1, with our DFT code for the band gap and the permittivities, and pydefect 0.10.1 for the correction", "known_error": "Twenty donors' levels were 0.13 eV from measured ones on average, but the eight deeper than 0.1 eV were 0.3 off and the worst 1.2."}, "notes": ["Charges from +1 to −1 were calculated, in a supercell of 70 atoms whose images lie 10.9 Å apart. There, at one mean-value k-point, away from Γ, VASP relaxed twelve defect structures with PBEsol, and then, with r²SCAN+rVV10, the best at each charge that the defect held. A relaxation stops, often at its first step in the second functional, once it is predicted to gain under 4 meV more in the first or 8 meV in the second, and that gain is counted. One that runs out of steps may have up to 50 meV left. The size correction (after Kumagai and Oba) uses a static permittivity of 8.2 to 8.3 by axis. Of three sites it is on the one that is lowest at a charge of +1, by 0.44 and 0.44 eV in PBEsol. Its other charges were started only there, and on another site its levels may differ. Of the five sites that S has, only three were calculated.", "Only the nearest neighbours are listed, so longer bonds may be left out.", "The remaining notes are on the crystal's structure and ground state.", "The gap in r²SCAN+rVV10 is typically 20 to 30% too narrow, by our tests."], "caution": "Some of these results are doubtful; see the notes after them.", "structure": {"cell": {"a": 4.108, "c": 50.325}, "sites": [["Mg", "3a", 0, 0, 0], ["Cd", "3a", 0, 0, 0.2], ["Cd", "3a", 0, 0, 0.398], ["Cd", "3a", 0, 0, 0.6008], ["Cd", "3a", 0, 0, 0.7991], ["S", "3a", 0, 0, 0.1497], ["S", "3a", 0, 0, 0.3476], ["S", "3a", 0, 0, 0.5506], ["S", "3a", 0, 0, 0.7488], ["S", "3a", 0, 0, 0.9515]], "relaxed_in": "r²SCAN+rVV10", "starting_structure": "a calculated one from the Alexandria database"}, "values": {"host_band_gap_eV": 2.39, "stable_charges": [1, -1], "further_charges_may_be_stable": true, "transition_levels": [{"charges": "+1/-1", "above_valence_band_eV": 2.31, "below_conduction_band_eV": 0.08}]}, "ground_state": {"method": "r²SCAN+rVV10", "program": "our DFT code", "energy_above_hull_meV_per_atom": 16, "magnetic_order": "none"}, "notes_on_the_results": {"notes": ["VASP then ran HSE06 on three of the defect's structures and on the perfect cell, with the atoms held. Those are the states that were stable in r²SCAN or might become so, and the hybrid hasn't tested any other charge. The valence-band top is the perfect cell's highest level, moved by r²SCAN's step from its k-point to the true top, and the gap of 2.4 eV is HSE06's by our DFT code.", "As the Fermi level rises through the gap, the defect's charge goes from +1 to −1. (+1/−1) lies 2.31 eV above the valence-band top and 0.08 eV below the conduction-band bottom. It takes more than one electron at once, but there the charge 0 lies 0.04 eV higher by a hydrogen-like estimate, so near that a negative U isn't shown.", "Counting from the valence-band top, the study from r²SCAN+rVV10's energies, in the same gap, has (+1/−1) at 2.12 eV.", "At a charge of +1, it has 2 Mg at 1.95 Å, where S had 3 Mg at 2.48 Å and 1 Cd at 2.54 Å (of which 1 Mg is now 3.80 Å away and 1 Cd is now 3.59 Å away), and lies 0.8 Å off the site. At a charge of −1, it has 2 Mg at 1.90 Å, where S had 3 Mg at 2.48 Å and 1 Cd at 2.54 Å (of which 1 Mg is now 3.64 Å away and 1 Cd is now 3.03 Å away), and lies 1.5 Å off the site, and one Cd atom has moved 0.9 Å towards the defect's site.", "The level (+1/−1) lies so near the conduction-band bottom that the charge −1 may not be stable."]}, "run_times": {"this_property": ["Our DFT code, r²SCAN single point, 2 runs (10 atoms): 7 s (49 k-points) and 14 s (196 k-points) on 4 vCPUs (AMD EPYC).", "Our DFT code, r²SCAN single point with band energies, 3 runs (10 atoms): from 8 s (49 k-points, bands at 3 k-points) to 14 s (49 k-points, bands at 28 k-points) on 4 vCPUs (AMD EPYC), summing to 35 s.", "Our DFT code, HSE06 single point (10 atoms, 49 k-points): 30 s on 16 vCPUs (AMD EPYC).", "Our DFT code, r²SCAN DFPT Γ-point phonons, permittivity and Born charges with their ground state (10 atoms, 100 k-points, further k-points of its own for the field's response): 67 s on 16 vCPUs (AMD EPYC).", "pydefect, finite-size charge corrections, 14 runs: 2 to 4 s each on 4 vCPUs, summing to 34 s.", "Its runs, timed or not, include those on the perfect crystal, and the semilocal search for the defect's structures."]}}